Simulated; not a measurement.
{"material": "amorphous Si₀.₈B₀.₂O₁.₉ on GaN", "family": "amorphous insulators on GaN and silicon carbide", "design": {"channel": "GaN", "host": "Si", "guest": "B", "share": 0.2, "nitrogen": 0}, "what": "one periodic stack of amorphous Si₀.₈B₀.₂O₁.₉ and GaN(0001), with two interfaces", "formula": "Ga120B8H18N120O85Si32", "method": "Quenched from the melt with the learned potential PET-MAD, and partly relaxed in r²SCAN with the channel's inner planes held. The barriers use this stack's line-up, HSE06 edges for the channel, and dielectric-dependent PBE0 edges for the vibrating glass. The channel is two mirrored halves, whose backs are capped with hydrogen and face each other across a gap.", "check_against_measurements": {"summary": "Barriers for holes were compared with 18 photoemission values from three groups, mostly of simple oxides on GaN. A change of insulator within one group's values was 0.63 eV off, against 1.03 eV for predicting no change, but among the metal oxides alone it was hardly better than predicting no change. Barriers for electrons failed the same check (1.6 eV off, no better than no change), and oxynitrides, the interface's own dipole and the other properties are unchecked.", "properties": {"barrier for holes": {"bar": "missed, with an error in a change of 0.63 eV, where 0.5 was allowed and predicting no change gives 1.03", "least_change_taken_as_resolved": "0.65 eV"}}, "failed": {"barrier for electrons": "an error in a change of 1.63 eV, against a bar of 0.50 and 1.60 for predicting no change"}}, "known_limit": "Against 12 measured cases on GaN and SiC, ten of this method's conduction edges were within about 0.8 eV, as often high as low. MgO's was about 3 eV too low, and that of an oxide of Al and Ti 1.5 eV too high. So a change in the barrier for electrons between insulators was no better than predicting none.", "caveats": ["By our own rule, a cell is partly crystallised if its cations' strongest Bragg peak is over half a perfect crystal's. Glassy ones have 0.15 to 0.4 of it, and some lie between.", "The hybrid's gaps of these glasses can miss those of real films by about 2 eV either way. Silica's is 9.9 eV against a measured 8.9 (Afanas'ev and Stesmans, 2000), and MgO's barriers on GaN are 2.3 eV for holes and 0.1 for electrons, against a measured 1.2 and 2.8 (Supardan and colleagues, 2019)."], "against_photoemission": "This very pair wasn't compared. In the check's SiO₂ on GaN, the barrier for holes is within 0.1 eV of the median of 2 series of measurements (whose values span 1.2 eV). This design may miss by another amount.", "quench_ps": 13.8, "partly_crystallised": false, "strongest_bragg_peak_of_the_cations": 0.2, "barriers_ev": {"electrons": 3.704, "holes": 3.261}, "r2scan_gap_at_one_k_point_ev": 2.422, "largest_force_left_ev_angstrom": 0.061, "structure_from_learned_potential": {"lattice_angstrom": [[9.567, 5.524, 0.0], [-9.567, 5.524, 0.0], [0.0, 0.0, 46.595]], "sites_fractional": [["Ga", 0.0068, 0.501, 0.6022], ["Ga", 0.1667, 0.8344, 0.5984], ["Ga", 0.9975, 0.9973, 0.6024], ["Ga", 0.1811, 0.3412, 0.6024], ["Ga", 0.3343, 0.6766, 0.6007], ["Ga", 0.3367, 0.1675, 0.6058], ["Ga", 0.4963, 0.5065, 0.6024], ["Ga", 0.6579, 0.8338, 0.6035], ["Ga", 0.5126, 0.9999, 0.6003], ["Ga", 0.6738, 0.3328, 0.6042], ["Ga", 0.83, 0.6622, 0.5992], ["Ga", 0.8382, 0.1699, 0.6033], ["N", 0.1652, 0.6687, 0.5862], ["N", 0.3401, 0.0026, 0.59], ["N", 0.1687, 0.1654, 0.5904], ["N", 0.3367, 0.5112, 0.587], ["N", 0.4992, 0.832, 0.5854], ["N", 0.5038, 0.3371, 0.5916], ["N", 0.6677, 0.666, 0.5877], ["N", 0.8315, 0.9984, 0.5899], ["N", 0.6733, 0.1721, 0.5873], ["N", 0.8375, 0.4994, 0.5889], ["N", 0.9977, 0.8321, 0.5872], ["N", 0.011, 0.3368, 0.5885], ["Ga", 0.1664, 0.6661, 0.5454], ["Ga", 0.3353, 0.0013, 0.5469], ["Ga", 0.1671, 0.1665, 0.5474], ["Ga", 0.3337, 0.5018, 0.5458], ["Ga", 0.4999, 0.8327, 0.5452], ["Ga", 0.5009, 0.3338, 0.548], ["Ga", 0.6661, 0.6667, 0.5462], ["Ga", 0.8323, 0.9996, 0.5473], ["Ga", 0.6682, 0.1679, 0.5463], ["Ga", 0.8339, 0.4991, 0.5466], ["Ga", 0.9993, 0.8332, 0.5456], ["Ga", 0.0017, 0.3338, 0.5468], ["N", 0.0, 0.5, 0.5327], ["N", 0.1667, 0.8333, 0.5327], ["N", 0.0, 0.0, 0.5327], ["N", 0.1667, 0.3333, 0.5327], ["N", 0.3333, 0.6667, 0.5327], ["N", 0.3333, 0.1667, 0.5327], ["N", 0.5, 0.5, 0.5327], ["N", 0.6667, 0.8333, 0.5327], ["N", 0.5, 0.0, 0.5327], ["N", 0.6667, 0.3333, 0.5327], ["N", 0.8333, 0.6667, 0.5327], ["N", 0.8333, 0.1667, 0.5327], ["Ga", 0.0, 0.5, 0.4907], ["Ga", 0.1667, 0.8333, 0.4907], ["Ga", 0.0, 0.0, 0.4907], ["Ga", 0.1667, 0.3333, 0.4907], ["Ga", 0.3333, 0.6667, 0.4907], ["Ga", 0.3333, 0.1667, 0.4907], ["Ga", 0.5, 0.5, 0.4907], ["Ga", 0.6667, 0.8333, 0.4907], ["Ga", 0.5, 0.0, 0.4907], ["Ga", 0.6667, 0.3333, 0.4907], ["Ga", 0.8333, 0.6667, 0.4907], ["Ga", 0.8333, 0.1667, 0.4907], ["N", 0.1667, 0.6667, 0.4769], ["N", 0.3333, 1.0, 0.4769], ["N", 0.1667, 0.1667, 0.4769], ["N", 0.3333, 0.5, 0.4769], ["N", 0.5, 0.8333, 0.4769], ["N", 0.5, 0.3333, 0.4769], ["N", 0.6667, 0.6667, 0.4769], ["N", 0.8333, 1.0, 0.4769], ["N", 0.6667, 0.1667, 0.4769], ["N", 0.8333, 0.5, 0.4769], ["N", 0.0, 0.8333, 0.4769], ["N", 1.0, 0.3333, 0.4769], ["Ga", 0.1667, 0.6667, 0.4349], ["Ga", 0.3333, 1.0, 0.4349], ["Ga", 0.1667, 0.1667, 0.4349], ["Ga", 0.3333, 0.5, 0.4349], ["Ga", 0.5, 0.8333, 0.4349], ["Ga", 0.5, 0.3333, 0.4349], ["Ga", 0.6667, 0.6667, 0.4349], ["Ga", 0.8333, 1.0, 0.4349], ["Ga", 0.6667, 0.1667, 0.4349], ["Ga", 0.8333, 0.5, 0.4349], ["Ga", 0.0, 0.8333, 0.4349], ["Ga", 1.0, 0.3333, 0.4349], ["N", 0.0, 0.5, 0.4212], ["N", 0.1667, 0.8333, 0.4212], ["N", 0.0, 0.0, 0.4212], ["N", 0.1667, 0.3333, 0.4212], ["N", 0.3333, 0.6667, 0.4212], ["N", 0.3333, 0.1667, 0.4212], ["N", 0.5, 0.5, 0.4212], ["N", 0.6667, 0.8333, 0.4212], ["N", 0.5, 0.0, 0.4212], ["N", 0.6667, 0.3333, 0.4212], ["N", 0.8333, 0.6667, 0.4212], ["N", 0.8333, 0.1667, 0.4212], ["Ga", 0.0, 0.5, 0.3792], ["Ga", 0.1667, 0.8333, 0.3792], ["Ga", 0.0, 0.0, 0.3792], ["Ga", 0.1667, 0.3333, 0.3792], ["Ga", 0.3333, 0.6667, 0.3792], ["Ga", 0.3333, 0.1667, 0.3792], ["Ga", 0.5, 0.5, 0.3792], ["Ga", 0.6667, 0.8333, 0.3792], ["Ga", 0.5, 0.0, 0.3792], ["Ga", 0.6667, 0.3333, 0.3792], ["Ga", 0.8333, 0.6667, 0.3792], ["Ga", 0.8333, 0.1667, 0.3792], ["N", 0.1667, 0.6667, 0.3655], ["N", 0.3333, 1.0, 0.3655], ["N", 0.1667, 0.1667, 0.3655], ["N", 0.3333, 0.5, 0.3655], ["N", 0.5, 0.8333, 0.3655], ["N", 0.5, 0.3333, 0.3655], ["N", 0.6667, 0.6667, 0.3655], ["N", 0.8333, 1.0, 0.3655], ["N", 0.6667, 0.1667, 0.3655], ["N", 0.8333, 0.5, 0.3655], ["N", 0.0, 0.8333, 0.3655], ["N", 1.0, 0.3333, 0.3655], ["H", 0.3333, 1.0, 0.3436], ["H", 0.1667, 0.1667, 0.3436], ["H", 0.3333, 0.5, 0.3436], ["H", 0.5, 0.8333, 0.3436], ["H", 0.6667, 0.6667, 0.3436], ["H", 0.6667, 0.1667, 0.3436], ["H", 0.8333, 0.5, 0.3436], ["H", 0.0, 0.8333, 0.3436], ["H", 1.0, 0.3333, 0.3436], ["Ga", 0.007, 0.4976, 0.0004], ["Ga", 0.1715, 0.8394, 0.0022], ["Ga", 0.9861, 0.9916, 0.0014], ["Ga", 0.1613, 0.33, 0.0005], ["Ga", 0.3331, 0.6688, 0.0019], ["Ga", 0.3278, 0.1649, 0.9977], ["Ga", 0.4939, 0.4939, 0.9966], ["Ga", 0.6685, 0.83, 0.9989], ["Ga", 0.5113, 0.0051, 0.0004], ["Ga", 0.6696, 0.3415, 0.9996], ["Ga", 0.8444, 0.6691, 0.0015], ["Ga", 0.8351, 0.1667, 0.0002], ["N", 0.1665, 0.6696, 0.0145], ["N", 0.3428, 0.0067, 0.0129], ["N", 0.1585, 0.1606, 0.0129], ["N", 0.3319, 0.4988, 0.0132], ["N", 0.5043, 0.8337, 0.0141], ["N", 0.4965, 0.3317, 0.0127], ["N", 0.6675, 0.6609, 0.0108], ["N", 0.8232, 0.9973, 0.0159], ["N", 0.6735, 0.1777, 0.0137], ["N", 0.841, 0.5016, 0.014], ["N", 0.0004, 0.8346, 0.0157], ["N", 0.0005, 0.3315, 0.0154], ["Ga", 0.1661, 0.6666, 0.0561], ["Ga", 0.3356, 0.0021, 0.0553], ["Ga", 0.1656, 0.1658, 0.0552], ["Ga", 0.3335, 0.4996, 0.0553], ["Ga", 0.5015, 0.834, 0.0557], ["Ga", 0.4994, 0.3331, 0.0548], ["Ga", 0.6661, 0.6658, 0.0547], ["Ga", 0.8315, 0.9998, 0.0565], ["Ga", 0.6685, 0.1689, 0.0554], ["Ga", 0.8345, 0.4996, 0.0557], ["Ga", 0.9997, 0.8335, 0.0567], ["Ga", 1.0, 0.3327, 0.0563], ["N", 0.0, 0.5, 0.0695], ["N", 0.1667, 0.8333, 0.0695], ["N", 0.0, 0.0, 0.0695], ["N", 0.1667, 0.3333, 0.0695], ["N", 0.3333, 0.6667, 0.0695], ["N", 0.3333, 0.1667, 0.0695], ["N", 0.5, 0.5, 0.0695], ["N", 0.6667, 0.8333, 0.0695], ["N", 0.5, 0.0, 0.0695], ["N", 0.6667, 0.3333, 0.0695], ["N", 0.8333, 0.6667, 0.0695], ["N", 0.8333, 0.1667, 0.0695], ["Ga", 0.0, 0.5, 0.1115], ["Ga", 0.1667, 0.8333, 0.1115], ["Ga", 0.0, 0.0, 0.1115], ["Ga", 0.1667, 0.3333, 0.1115], ["Ga", 0.3333, 0.6667, 0.1115], ["Ga", 0.3333, 0.1667, 0.1115], ["Ga", 0.5, 0.5, 0.1115], ["Ga", 0.6667, 0.8333, 0.1115], ["Ga", 0.5, 0.0, 0.1115], ["Ga", 0.6667, 0.3333, 0.1115], ["Ga", 0.8333, 0.6667, 0.1115], ["Ga", 0.8333, 0.1667, 0.1115], ["N", 0.1667, 0.6667, 0.1252], ["N", 0.3333, 1.0, 0.1252], ["N", 0.1667, 0.1667, 0.1252], ["N", 0.3333, 0.5, 0.1252], ["N", 0.5, 0.8333, 0.1252], ["N", 0.5, 0.3333, 0.1252], ["N", 0.6667, 0.6667, 0.1252], ["N", 0.8333, 1.0, 0.1252], ["N", 0.6667, 0.1667, 0.1252], ["N", 0.8333, 0.5, 0.1252], ["N", 0.0, 0.8333, 0.1252], ["N", 1.0, 0.3333, 0.1252], ["Ga", 0.1667, 0.6667, 0.1672], ["Ga", 0.3333, 1.0, 0.1672], ["Ga", 0.1667, 0.1667, 0.1672], ["Ga", 0.3333, 0.5, 0.1672], ["Ga", 0.5, 0.8333, 0.1672], ["Ga", 0.5, 0.3333, 0.1672], ["Ga", 0.6667, 0.6667, 0.1672], ["Ga", 0.8333, 1.0, 0.1672], ["Ga", 0.6667, 0.1667, 0.1672], ["Ga", 0.8333, 0.5, 0.1672], ["Ga", 0.0, 0.8333, 0.1672], ["Ga", 1.0, 0.3333, 0.1672], ["N", 0.0, 0.5, 0.181], ["N", 0.1667, 0.8333, 0.181], ["N", 0.0, 0.0, 0.181], ["N", 0.1667, 0.3333, 0.181], ["N", 0.3333, 0.6667, 0.181], ["N", 0.3333, 0.1667, 0.181], ["N", 0.5, 0.5, 0.181], ["N", 0.6667, 0.8333, 0.181], ["N", 0.5, 0.0, 0.181], ["N", 0.6667, 0.3333, 0.181], ["N", 0.8333, 0.6667, 0.181], ["N", 0.8333, 0.1667, 0.181], ["Ga", 0.0, 0.5, 0.223], ["Ga", 0.1667, 0.8333, 0.223], ["Ga", 0.0, 0.0, 0.223], ["Ga", 0.1667, 0.3333, 0.223], ["Ga", 0.3333, 0.6667, 0.223], ["Ga", 0.3333, 0.1667, 0.223], ["Ga", 0.5, 0.5, 0.223], ["Ga", 0.6667, 0.8333, 0.223], ["Ga", 0.5, 0.0, 0.223], ["Ga", 0.6667, 0.3333, 0.223], ["Ga", 0.8333, 0.6667, 0.223], ["Ga", 0.8333, 0.1667, 0.223], ["N", 0.1667, 0.6667, 0.2367], ["N", 0.3333, 1.0, 0.2367], ["N", 0.1667, 0.1667, 0.2367], ["N", 0.3333, 0.5, 0.2367], ["N", 0.5, 0.8333, 0.2367], ["N", 0.5, 0.3333, 0.2367], ["N", 0.6667, 0.6667, 0.2367], ["N", 0.8333, 1.0, 0.2367], ["N", 0.6667, 0.1667, 0.2367], ["N", 0.8333, 0.5, 0.2367], ["N", 0.0, 0.8333, 0.2367], ["N", 1.0, 0.3333, 0.2367], ["H", 0.3333, 1.0, 0.2586], ["H", 0.1667, 0.1667, 0.2586], ["H", 0.3333, 0.5, 0.2586], ["H", 0.5, 0.8333, 0.2586], ["H", 0.6667, 0.6667, 0.2586], ["H", 0.6667, 0.1667, 0.2586], ["H", 0.8333, 0.5, 0.2586], ["H", 0.0, 0.8333, 0.2586], ["H", 1.0, 0.3333, 0.2586], ["O", 0.4348, 0.9908, 0.6644], ["Si", 0.7065, 0.5754, 0.6709], ["O", 0.3446, 0.2137, 0.8564], ["O", 0.8067, 0.9676, 0.825], ["O", 0.6855, 0.4028, 0.962], ["O", 0.3988, 0.0666, 0.8127], ["B", 0.4519, 0.3511, 0.7563], ["O", 0.1204, 0.6482, 0.779], ["O", 0.1831, 0.3554, 0.9581], ["O", 0.9642, 0.8737, 0.8038], ["B", 0.4434, 0.7626, 0.9481], ["Si", 0.4493, 0.1776, 0.8395], ["O", 0.0475, 0.4733, 0.9632], ["O", 0.4824, 0.378, 0.7845], ["O", 0.7202, 0.3056, 0.7307], ["Si", 0.8674, 0.9446, 0.7955], ["Si", 0.5592, 0.7192, 0.6692], ["O", 0.6975, 0.131, 0.6792], ["B", 0.5973, 0.6728, 0.9363], ["O", 0.3795, 0.8556, 0.7791], ["Si", 0.1262, 0.3333, 0.8371], ["O", 0.5694, 0.3261, 0.8264], ["O", 0.7419, 0.3297, 0.8746], ["O", 0.5744, 0.7148, 0.6345], ["O", 0.5576, 0.742, 0.9569], ["O", 0.3166, 0.7298, 0.6375], ["O", 0.8298, 0.6587, 0.644], ["O", 0.3154, 0.5804, 0.7802], ["O", 0.4116, 0.5796, 0.6765], ["O", 0.847, 0.5843, 0.856], ["Si", 0.8373, 0.7243, 0.7906], ["O", 0.2532, 0.695, 0.8811], ["O", 0.6167, 0.9855, 0.6311], ["O", 0.9368, 0.0816, 0.7757], ["O", 0.9893, 0.5109, 0.8907], ["O", 0.9125, 0.6548, 0.9603], ["O", 0.1584, 0.0476, 0.892], ["Si", 0.4825, 0.0002, 0.7957], ["O", 0.7625, 0.5115, 0.6945], ["Si", 0.6541, 0.1652, 0.8786], ["Si", 0.759, 0.5429, 0.9438], ["O", 0.7367, 0.0974, 0.8632], ["O", 0.8921, 0.6584, 0.7673], ["O", 0.5663, 0.8571, 0.6818], ["B", 0.2346, 0.4417, 0.7874], ["O", 0.6497, 0.6117, 0.8614], ["Si", 0.6794, 0.9644, 0.8421], ["O", 0.5746, 0.9691, 0.8185], ["O", 0.1218, 0.8027, 0.7356], ["O", 0.4709, 0.2114, 0.6951], ["Si", 0.9771, 0.8101, 0.6533], ["Si", 0.5548, 0.6723, 0.8739], ["O", 0.8779, 0.9177, 0.9677], ["Si", 0.8403, 0.489, 0.8829], ["Si", 0.6081, 0.9983, 0.9321], ["Si", 0.2398, 0.2086, 0.8811], ["O", 0.7175, 0.3256, 0.6419], ["O", 0.3281, 0.7046, 0.9637], ["Si", 0.0533, 0.7849, 0.9426], ["O", 0.3076, 0.311, 0.9093], ["B", 0.585, 0.3642, 0.7982], ["O", 0.8556, 0.2677, 0.7724], ["O", 0.9755, 0.9419, 0.6406], ["Si", 0.1689, 0.6835, 0.6522], ["Si", 0.3902, 0.4324, 0.6646], ["O", 0.9866, 0.7951, 0.6873], ["Si", 0.7119, 0.2611, 0.7639], ["Si", 0.3696, 0.087, 0.6729], ["Si", 0.2777, 0.6988, 0.7905], ["Si", 0.9746, 0.2389, 0.7839], ["Si", 0.136, 0.8276, 0.7016], ["O", 0.4671, 0.8492, 0.9253], ["O", 0.1359, 0.2453, 0.8634], ["O", 0.3985, 0.5857, 0.8609], ["O", 0.1278, 0.714, 0.9263], ["O", 0.2971, 0.1899, 0.9598], ["O", 0.6851, 0.7003, 0.6833], ["O", 0.9035, 0.1686, 0.9641], ["O", 0.2935, 0.7105, 0.8252], ["O", 0.5523, 0.6587, 0.9087], ["O", 0.5536, 0.4633, 0.6567], ["B", 0.0563, 0.9944, 0.9121], ["O", 0.7785, 0.5252, 0.9108], ["O", 0.1801, 0.5, 0.9212], ["O", 0.5949, 0.0291, 0.9653], ["O", 0.1324, 0.4717, 0.8497], ["O", 0.895, 0.2255, 0.6401], ["O", 0.0493, 0.535, 0.6408], ["O", 0.7422, 0.6148, 0.815], ["O", 0.3302, 0.1407, 0.6445], ["O", 0.6236, 0.1227, 0.9119], ["O", 0.3201, 0.3247, 0.691], ["O", 0.3384, 0.2292, 0.7454], ["Si", 0.2745, 0.6197, 0.8536], ["O", 0.8951, 0.3767, 0.6859], ["Si", 0.8342, 0.4316, 0.7108], ["O", 0.1561, 0.8902, 0.9659], ["Si", 0.8832, 0.0365, 0.9458], ["O", 0.1234, 0.3555, 0.7703], ["O", 0.2372, 0.9884, 0.6934], ["O", 0.5062, 0.1118, 0.8631], ["O", 0.0121, 0.08, 0.9235], ["O", 0.4485, 0.4639, 0.9573], ["Si", 0.411, 0.2923, 0.7137], ["B", 0.7452, 0.6039, 0.8443], ["B", 0.1326, 0.4455, 0.9478], ["O", 0.7536, 0.8025, 0.778], ["O", 0.9648, 0.5337, 0.731], ["O", 0.9983, 0.857, 0.92], ["O", 0.1121, 0.7969, 0.6391], ["O", 0.5804, 0.1076, 0.7708], ["O", 0.7416, 0.9762, 0.9269], ["O", 0.5276, 0.4296, 0.7326], ["Si", 0.1385, 0.6062, 0.9054], ["O", 0.6966, 0.6467, 0.9461], ["O", 0.9836, 0.2499, 0.8187], ["Si", 0.0269, 0.66, 0.7538], ["O", 0.695, 0.3737, 0.783], ["Si", 0.5802, 0.9902, 0.6647], ["Si", 0.3145, 0.327, 0.9443], ["Si", 0.805, 0.2688, 0.6604], ["O", 0.3104, 0.3848, 0.6344], ["O", 0.6114, 0.8304, 0.8632], ["O", 0.2527, 0.3912, 0.8132], ["O", 0.1778, 0.7202, 0.6861]]}, "structure_after_r2scan": {"lattice_angstrom": [[9.567, 5.524, 0.0], [-9.567, 5.524, 0.0], [0.0, 0.0, 46.595]], "sites_fractional": [["Ga", 0.0043, 0.4981, 0.6024], ["Ga", 0.1649, 0.8315, 0.5987], ["Ga", 0.9947, 0.9942, 0.6025], ["Ga", 0.1766, 0.3365, 0.6032], ["Ga", 0.3326, 0.6729, 0.6013], ["Ga", 0.3336, 0.1648, 0.6056], ["Ga", 0.5005, 0.5079, 0.6019], ["Ga", 0.6549, 0.8315, 0.6035], ["Ga", 0.5096, 0.9971, 0.6002], ["Ga", 0.6706, 0.3296, 0.6042], ["Ga", 0.8295, 0.66, 0.5989], ["Ga", 0.8353, 0.1678, 0.6034], ["N", 0.1636, 0.666, 0.5864], ["N", 0.3377, 1.0, 0.5899], ["N", 0.1658, 0.162, 0.5902], ["N", 0.3361, 0.5069, 0.588], ["N", 0.496, 0.8288, 0.5854], ["N", 0.5014, 0.3354, 0.5915], ["N", 0.6689, 0.6667, 0.5875], ["N", 0.829, 0.9965, 0.59], ["N", 0.6707, 0.1694, 0.5873], ["N", 0.835, 0.4963, 0.5888], ["N", 0.9968, 0.8299, 0.5871], ["N", 0.0087, 0.3344, 0.5887], ["Ga", 0.1663, 0.6659, 0.5456], ["Ga", 0.3349, 0.0008, 0.5469], ["Ga", 0.1667, 0.1662, 0.5475], ["Ga", 0.3335, 0.5014, 0.5463], ["Ga", 0.4994, 0.8323, 0.5452], ["Ga", 0.5006, 0.3334, 0.5479], ["Ga", 0.6664, 0.667, 0.546], ["Ga", 0.832, 0.9995, 0.5474], ["Ga", 0.6679, 0.1676, 0.5463], ["Ga", 0.8337, 0.4986, 0.5466], ["Ga", 0.9993, 0.8332, 0.5456], ["Ga", 0.0017, 0.3336, 0.547], ["N", 0.0, 0.5, 0.5327], ["N", 0.1667, 0.8333, 0.5327], ["N", 0.0, 0.0, 0.5327], ["N", 0.1667, 0.3333, 0.5327], ["N", 0.3333, 0.6667, 0.5327], ["N", 0.3333, 0.1667, 0.5327], ["N", 0.5, 0.5, 0.5327], ["N", 0.6667, 0.8333, 0.5327], ["N", 0.5, 0.0, 0.5327], ["N", 0.6667, 0.3333, 0.5327], ["N", 0.8333, 0.6667, 0.5327], ["N", 0.8333, 0.1667, 0.5327], ["Ga", 0.0, 0.5, 0.4907], ["Ga", 0.1667, 0.8333, 0.4907], ["Ga", 0.0, 0.0, 0.4907], ["Ga", 0.1667, 0.3333, 0.4907], ["Ga", 0.3333, 0.6667, 0.4907], ["Ga", 0.3333, 0.1667, 0.4907], ["Ga", 0.5, 0.5, 0.4907], ["Ga", 0.6667, 0.8333, 0.4907], ["Ga", 0.5, 0.0, 0.4907], ["Ga", 0.6667, 0.3333, 0.4907], ["Ga", 0.8333, 0.6667, 0.4907], ["Ga", 0.8333, 0.1667, 0.4907], ["N", 0.1667, 0.6667, 0.4769], ["N", 0.3333, 1.0, 0.4769], ["N", 0.1667, 0.1667, 0.4769], ["N", 0.3333, 0.5, 0.4769], ["N", 0.5, 0.8333, 0.4769], ["N", 0.5, 0.3333, 0.4769], ["N", 0.6667, 0.6667, 0.4769], ["N", 0.8333, 1.0, 0.4769], ["N", 0.6667, 0.1667, 0.4769], ["N", 0.8333, 0.5, 0.4769], ["N", 0.0, 0.8333, 0.4769], ["N", 1.0, 0.3333, 0.4769], ["Ga", 0.1667, 0.6667, 0.4349], ["Ga", 0.3333, 1.0, 0.4349], ["Ga", 0.1667, 0.1667, 0.4349], ["Ga", 0.3333, 0.5, 0.4349], ["Ga", 0.5, 0.8333, 0.4349], ["Ga", 0.5, 0.3333, 0.4349], ["Ga", 0.6667, 0.6667, 0.4349], ["Ga", 0.8333, 1.0, 0.4349], ["Ga", 0.6667, 0.1667, 0.4349], ["Ga", 0.8333, 0.5, 0.4349], ["Ga", 0.0, 0.8333, 0.4349], ["Ga", 1.0, 0.3333, 0.4349], ["N", 0.0, 0.5, 0.4212], ["N", 0.1667, 0.8333, 0.4212], ["N", 0.0, 0.0, 0.4212], ["N", 0.1667, 0.3333, 0.4212], ["N", 0.3333, 0.6667, 0.4212], ["N", 0.3333, 0.1667, 0.4212], ["N", 0.5, 0.5, 0.4212], ["N", 0.6667, 0.8333, 0.4212], ["N", 0.5, 0.0, 0.4212], ["N", 0.6667, 0.3333, 0.4212], ["N", 0.8333, 0.6667, 0.4212], ["N", 0.8333, 0.1667, 0.4212], ["Ga", 0.0, 0.5, 0.3792], ["Ga", 0.1667, 0.8333, 0.3792], ["Ga", 0.0, 0.0, 0.3792], ["Ga", 0.1667, 0.3333, 0.3792], ["Ga", 0.3333, 0.6667, 0.3792], ["Ga", 0.3333, 0.1667, 0.3792], ["Ga", 0.5, 0.5, 0.3792], ["Ga", 0.6667, 0.8333, 0.3792], ["Ga", 0.5, 0.0, 0.3792], ["Ga", 0.6667, 0.3333, 0.3792], ["Ga", 0.8333, 0.6667, 0.3792], ["Ga", 0.8333, 0.1667, 0.3792], ["N", 0.1667, 0.6667, 0.3655], ["N", 0.3333, 1.0, 0.3655], ["N", 0.1667, 0.1667, 0.3655], ["N", 0.3333, 0.5, 0.3655], ["N", 0.5, 0.8333, 0.3655], ["N", 0.5, 0.3333, 0.3655], ["N", 0.6667, 0.6667, 0.3655], ["N", 0.8333, 1.0, 0.3655], ["N", 0.6667, 0.1667, 0.3655], ["N", 0.8333, 0.5, 0.3655], ["N", 0.0, 0.8333, 0.3655], ["N", 1.0, 0.3333, 0.3655], ["H", 0.3333, 1.0, 0.3436], ["H", 0.1667, 0.1667, 0.3436], ["H", 0.3333, 0.5, 0.3436], ["H", 0.5, 0.8333, 0.3436], ["H", 0.6667, 0.6667, 0.3436], ["H", 0.6667, 0.1667, 0.3436], ["H", 0.8333, 0.5, 0.3436], ["H", 0.0, 0.8333, 0.3436], ["H", 1.0, 0.3333, 0.3436], ["Ga", 0.0053, 0.4979, 0.0004], ["Ga", 0.1693, 0.839, 0.0017], ["Ga", 0.983, 0.9919, 0.0015], ["Ga", 0.1602, 0.3308, 0.0006], ["Ga", 0.3319, 0.6695, 0.0016], ["Ga", 0.3252, 0.165, 0.9976], ["Ga", 0.4915, 0.4936, 0.9964], ["Ga", 0.6713, 0.8325, 0.9991], ["Ga", 0.5087, 0.0056, 0.0006], ["Ga", 0.6671, 0.3418, 0.9993], ["Ga", 0.8423, 0.6684, 0.0015], ["Ga", 0.8342, 0.1684, 0.0009], ["N", 0.1653, 0.67, 0.0145], ["N", 0.3396, 0.0063, 0.0128], ["N", 0.1564, 0.161, 0.0129], ["N", 0.3306, 0.4993, 0.0131], ["N", 0.5044, 0.8344, 0.0137], ["N", 0.4942, 0.3315, 0.0126], ["N", 0.6659, 0.6609, 0.0107], ["N", 0.8233, 0.9996, 0.0166], ["N", 0.6716, 0.1781, 0.0137], ["N", 0.8392, 0.5013, 0.0139], ["N", 0.9989, 0.8353, 0.0153], ["N", 0.0002, 0.3326, 0.0155], ["Ga", 0.166, 0.6667, 0.056], ["Ga", 0.335, 0.002, 0.0552], ["Ga", 0.1653, 0.1659, 0.0552], ["Ga", 0.3333, 0.4997, 0.0552], ["Ga", 0.5014, 0.834, 0.0555], ["Ga", 0.499, 0.333, 0.0547], ["Ga", 0.6658, 0.6656, 0.0547], ["Ga", 0.8317, 0.0001, 0.0569], ["Ga", 0.6681, 0.169, 0.0554], ["Ga", 0.8343, 0.4995, 0.0557], ["Ga", 0.9997, 0.8336, 0.0565], ["Ga", 0.0001, 0.333, 0.0564], ["N", 0.0, 0.5, 0.0695], ["N", 0.1667, 0.8333, 0.0695], ["N", 0.0, 0.0, 0.0695], ["N", 0.1667, 0.3333, 0.0695], ["N", 0.3333, 0.6667, 0.0695], ["N", 0.3333, 0.1667, 0.0695], ["N", 0.5, 0.5, 0.0695], ["N", 0.6667, 0.8333, 0.0695], ["N", 0.5, 0.0, 0.0695], ["N", 0.6667, 0.3333, 0.0695], ["N", 0.8333, 0.6667, 0.0695], ["N", 0.8333, 0.1667, 0.0695], ["Ga", 0.0, 0.5, 0.1115], ["Ga", 0.1667, 0.8333, 0.1115], ["Ga", 0.0, 0.0, 0.1115], ["Ga", 0.1667, 0.3333, 0.1115], ["Ga", 0.3333, 0.6667, 0.1115], ["Ga", 0.3333, 0.1667, 0.1115], ["Ga", 0.5, 0.5, 0.1115], ["Ga", 0.6667, 0.8333, 0.1115], ["Ga", 0.5, 0.0, 0.1115], ["Ga", 0.6667, 0.3333, 0.1115], ["Ga", 0.8333, 0.6667, 0.1115], ["Ga", 0.8333, 0.1667, 0.1115], ["N", 0.1667, 0.6667, 0.1252], ["N", 0.3333, 1.0, 0.1252], ["N", 0.1667, 0.1667, 0.1252], ["N", 0.3333, 0.5, 0.1252], ["N", 0.5, 0.8333, 0.1252], ["N", 0.5, 0.3333, 0.1252], ["N", 0.6667, 0.6667, 0.1252], ["N", 0.8333, 1.0, 0.1252], ["N", 0.6667, 0.1667, 0.1252], ["N", 0.8333, 0.5, 0.1252], ["N", 0.0, 0.8333, 0.1252], ["N", 1.0, 0.3333, 0.1252], ["Ga", 0.1667, 0.6667, 0.1672], ["Ga", 0.3333, 1.0, 0.1672], ["Ga", 0.1667, 0.1667, 0.1672], ["Ga", 0.3333, 0.5, 0.1672], ["Ga", 0.5, 0.8333, 0.1672], ["Ga", 0.5, 0.3333, 0.1672], ["Ga", 0.6667, 0.6667, 0.1672], ["Ga", 0.8333, 1.0, 0.1672], ["Ga", 0.6667, 0.1667, 0.1672], ["Ga", 0.8333, 0.5, 0.1672], ["Ga", 0.0, 0.8333, 0.1672], ["Ga", 1.0, 0.3333, 0.1672], ["N", 0.0, 0.5, 0.181], ["N", 0.1667, 0.8333, 0.181], ["N", 0.0, 0.0, 0.181], ["N", 0.1667, 0.3333, 0.181], ["N", 0.3333, 0.6667, 0.181], ["N", 0.3333, 0.1667, 0.181], ["N", 0.5, 0.5, 0.181], ["N", 0.6667, 0.8333, 0.181], ["N", 0.5, 0.0, 0.181], ["N", 0.6667, 0.3333, 0.181], ["N", 0.8333, 0.6667, 0.181], ["N", 0.8333, 0.1667, 0.181], ["Ga", 0.0, 0.5, 0.223], ["Ga", 0.1667, 0.8333, 0.223], ["Ga", 0.0, 0.0, 0.223], ["Ga", 0.1667, 0.3333, 0.223], ["Ga", 0.3333, 0.6667, 0.223], ["Ga", 0.3333, 0.1667, 0.223], ["Ga", 0.5, 0.5, 0.223], ["Ga", 0.6667, 0.8333, 0.223], ["Ga", 0.5, 0.0, 0.223], ["Ga", 0.6667, 0.3333, 0.223], ["Ga", 0.8333, 0.6667, 0.223], ["Ga", 0.8333, 0.1667, 0.223], ["N", 0.1667, 0.6667, 0.2367], ["N", 0.3333, 1.0, 0.2367], ["N", 0.1667, 0.1667, 0.2367], ["N", 0.3333, 0.5, 0.2367], ["N", 0.5, 0.8333, 0.2367], ["N", 0.5, 0.3333, 0.2367], ["N", 0.6667, 0.6667, 0.2367], ["N", 0.8333, 1.0, 0.2367], ["N", 0.6667, 0.1667, 0.2367], ["N", 0.8333, 0.5, 0.2367], ["N", 0.0, 0.8333, 0.2367], ["N", 1.0, 0.3333, 0.2367], ["H", 0.3333, 1.0, 0.2586], ["H", 0.1667, 0.1667, 0.2586], ["H", 0.3333, 0.5, 0.2586], ["H", 0.5, 0.8333, 0.2586], ["H", 0.6667, 0.6667, 0.2586], ["H", 0.6667, 0.1667, 0.2586], ["H", 0.8333, 0.5, 0.2586], ["H", 0.0, 0.8333, 0.2586], ["H", 1.0, 0.3333, 0.2586], ["O", 0.4238, 0.9815, 0.6646], ["Si", 0.6925, 0.5656, 0.6696], ["O", 0.3363, 0.2085, 0.8565], ["O", 0.8076, 0.9799, 0.8233], ["O", 0.6793, 0.4062, 0.962], ["O", 0.3926, 0.0648, 0.8121], ["B", 0.4546, 0.3409, 0.7563], ["O", 0.1153, 0.6432, 0.7776], ["O", 0.1765, 0.3534, 0.958], ["O", 0.9586, 0.8691, 0.8059], ["B", 0.4322, 0.7583, 0.9475], ["Si", 0.4407, 0.172, 0.8395], ["O", 0.0396, 0.4704, 0.9631], ["O", 0.4915, 0.3682, 0.784], ["O", 0.7092, 0.3057, 0.7318], ["Si", 0.8716, 0.9474, 0.7954], ["Si", 0.547, 0.7106, 0.6686], ["O", 0.6864, 0.1241, 0.6795], ["B", 0.589, 0.6745, 0.9348], ["O", 0.3737, 0.8557, 0.7782], ["Si", 0.1253, 0.3354, 0.8357], ["O", 0.5655, 0.321, 0.8277], ["O", 0.7222, 0.327, 0.8754], ["O", 0.5624, 0.7075, 0.6339], ["O", 0.5456, 0.7369, 0.9557], ["O", 0.3077, 0.7221, 0.6381], ["O", 0.8198, 0.6514, 0.6435], ["O", 0.316, 0.5841, 0.7811], ["O", 0.3997, 0.5722, 0.6764], ["O", 0.8386, 0.5802, 0.8556], ["Si", 0.8321, 0.7231, 0.7915], ["O", 0.2425, 0.6913, 0.8807], ["O", 0.6093, 0.9806, 0.6313], ["O", 0.9539, 0.0832, 0.7755], ["O", 0.9795, 0.4971, 0.8884], ["O", 0.9038, 0.6575, 0.9605], ["O", 0.1438, 0.0461, 0.8915], ["Si", 0.4769, 0.9981, 0.7954], ["O", 0.7467, 0.5013, 0.6934], ["Si", 0.6427, 0.162, 0.8782], ["Si", 0.7526, 0.5448, 0.9434], ["O", 0.7314, 0.1023, 0.8621], ["O", 0.8866, 0.655, 0.7686], ["O", 0.5574, 0.8495, 0.6815], ["B", 0.2364, 0.4439, 0.7869], ["O", 0.6406, 0.6059, 0.8617], ["Si", 0.6787, 0.9688, 0.8411], ["O", 0.5664, 0.9643, 0.8183], ["O", 0.112, 0.801, 0.7355], ["O", 0.4646, 0.2045, 0.6947], ["Si", 0.9672, 0.8025, 0.6532], ["Si", 0.5515, 0.6757, 0.8727], ["O", 0.8632, 0.9153, 0.9684], ["Si", 0.8324, 0.4848, 0.8824], ["Si", 0.5948, 0.9961, 0.932], ["Si", 0.2312, 0.207, 0.8807], ["O", 0.7061, 0.3195, 0.6423], ["O", 0.3179, 0.6997, 0.9635], ["Si", 0.0451, 0.7816, 0.9421], ["O", 0.2991, 0.3072, 0.9092], ["B", 0.5911, 0.3569, 0.7994], ["O", 0.8556, 0.2541, 0.7685], ["O", 0.9651, 0.9334, 0.6403], ["Si", 0.1602, 0.6777, 0.6526], ["Si", 0.3731, 0.4225, 0.6649], ["O", 0.9757, 0.7872, 0.6871], ["Si", 0.7128, 0.2564, 0.7642], ["Si", 0.3611, 0.0805, 0.6727], ["Si", 0.2722, 0.6996, 0.7899], ["Si", 0.98, 0.2386, 0.7819], ["Si", 0.126, 0.8233, 0.7015], ["O", 0.4546, 0.8467, 0.925], ["O", 0.1318, 0.248, 0.8625], ["O", 0.3974, 0.5967, 0.8587], ["O", 0.1063, 0.7018, 0.9245], ["O", 0.2886, 0.1858, 0.9598], ["O", 0.6728, 0.6907, 0.6824], ["O", 0.8924, 0.167, 0.9642], ["O", 0.2834, 0.7167, 0.8246], ["O", 0.5416, 0.6607, 0.9074], ["O", 0.5379, 0.4565, 0.6549], ["B", 0.0445, 0.9933, 0.9122], ["O", 0.7841, 0.5299, 0.911], ["O", 0.1689, 0.4945, 0.9207], ["O", 0.5794, 0.0309, 0.9645], ["O", 0.1313, 0.4741, 0.8476], ["O", 0.885, 0.2218, 0.6403], ["O", 0.0389, 0.5303, 0.6411], ["O", 0.7311, 0.6124, 0.8151], ["O", 0.3255, 0.1366, 0.6442], ["O", 0.6134, 0.1193, 0.9113], ["O", 0.3136, 0.319, 0.6922], ["O", 0.3399, 0.2179, 0.7458], ["Si", 0.2688, 0.624, 0.8525], ["O", 0.8824, 0.3694, 0.6865], ["Si", 0.8213, 0.427, 0.7107], ["O", 0.1541, 0.8834, 0.9649], ["Si", 0.8701, 0.0342, 0.9461], ["O", 0.1285, 0.3594, 0.7689], ["O", 0.2264, 0.9838, 0.6928], ["O", 0.4934, 0.1016, 0.8629], ["O", 0.9993, 0.0772, 0.9239], ["O", 0.4414, 0.4587, 0.9574], ["Si", 0.4058, 0.2847, 0.714], ["B", 0.7357, 0.5995, 0.8443], ["B", 0.1239, 0.442, 0.9476], ["O", 0.7563, 0.8067, 0.7779], ["O", 0.9526, 0.5332, 0.7303], ["O", 0.99, 0.8573, 0.9206], ["O", 0.104, 0.7915, 0.6393], ["O", 0.5784, 0.1052, 0.7709], ["O", 0.7287, 0.9737, 0.9273], ["O", 0.5235, 0.4228, 0.7324], ["Si", 0.1253, 0.5974, 0.9041], ["O", 0.6874, 0.6461, 0.944], ["O", 0.9843, 0.2562, 0.8166], ["Si", 0.0186, 0.6575, 0.7535], ["O", 0.7064, 0.3649, 0.7867], ["Si", 0.5702, 0.983, 0.6648], ["Si", 0.3071, 0.3235, 0.9443], ["Si", 0.7937, 0.2625, 0.6608], ["O", 0.2777, 0.3672, 0.6371], ["O", 0.6203, 0.8357, 0.8623], ["O", 0.2531, 0.3884, 0.8122], ["O", 0.1688, 0.716, 0.6864]]}, "definitions": "The barrier for holes is the channel's valence edge less the insulator's, and that for electrons is the insulator's conduction edge less the channel's. By our own rule, the glass's valence edge passes over one filled level for every 20 anions, which in oxides usually puts it 0.2 to 0.7 eV under the highest, and with nitrogen can put it further. Its conduction edge passes over up to as many empty levels that are spread over fewer than ten atoms.", "run_times": ["r²SCAN and HSE06 on the channel's crystal (4 atoms): 11 s on 16 vCPUs (Intel Xeon).", "melt, quench and vibrations of the glass with PET-MAD, 6 runs (116 atoms): 1,017 to 2,958 s each on 4 vCPUs (AMD EPYC, Intel Xeon).", "r²SCAN relaxation of the glass in the DFT code, 6 runs (116 atoms): 87 to 425 s each on 16 vCPUs (AMD EPYC, Intel Xeon).", "levels of the glass in the DFT code, once with HSE06 and twice with dielectric-dependent PBE0, 6 runs (116 atoms): 215 to 599 s each on 16 vCPUs (AMD EPYC, Intel Xeon).", "melt and quench of the insulator on the channel with PET-MAD, 10 runs (293 atoms): 1,166 to 1,856 s each on 16 vCPUs (AMD EPYC).", "r²SCAN relaxation of the stack in the DFT code, 10 runs (383 atoms): 202 to 1,067 s each on 16 vCPUs (AMD EPYC, Intel Xeon)."]}